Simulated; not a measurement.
{"formula": "SrTaF6", "space_group": "R-3m", "property": "band gap and magnetic moments under pressure", "method": {"name": "r²SCAN, from cells of slightly less and more volume with the shape and atoms relaxed, at 0 K", "program": "dft", "known_error": "In our tests of r²SCAN on nine mostly stiff crystals without moments, the gap's dE/d ln V was on average 1.0 eV from the measured one and its dE/dP 7 meV per GPa, though a soft crystal's error per GPa can be many times that, and those tests say nothing of a magnet's slopes."}, "notes": ["The slopes leave out spin–orbit coupling, which can change them.", "The remaining notes are on the crystal's structure and ground state.", "With spin–orbit coupling a gap in r²SCAN is usually too narrow, so it needn't be nearer the real one than the gap without.", "The magnetic orders were compared without spin–orbit coupling, which is strong on Ta, and can change which is lowest.", "r²SCAN can choose the wrong magnetic order, or give one to a crystal that really has none."], "caution": "Some of these results are doubtful; see the notes after them.", "structure": {"cell": {"a": 6.412, "c": 14.195}, "sites": [["Sr", "3a", 0, 0, 0], ["Ta", "3b", 0, 0, 0.5], ["F", "18h", 0.1536, 0.8464, 0.5711]], "relaxed_in": "r²SCAN", "starting_structure": "a guess, made by putting other elements into a known structure and scaling its cell"}, "values": {"gap_slope_with_pressure_meV_per_GPa": null, "gap_slope_with_log_volume_eV": null, "least_direct_gap_slope_with_log_volume_eV": null, "log_moment_slope_with_log_volume": null, "hydrostatic_bulk_modulus_GPa": null}, "ground_state": {"method": "r²SCAN", "program": "dft", "energy_above_hull_meV_per_atom": 143, "band_gap_eV": 1.03, "band_gap_with_spin_orbit_eV": 0.93, "magnetic_order": "antiferromagnetic", "kind_of_order_is_decided_in_this_method": false}, "notes_on_the_results": {"notes": ["Under pressure the structure rearranges, with atoms moving by up to 0.30 Å, so the numbers that follow may be far off, and don't count as results. With 2% less and more volume (steps of 0.02 in ln V), and the shape and atoms relaxed, in the same magnetic order, the pressure changes by +0.12 and −0.94 GPa, which is a bulk modulus of 26.5 GPa. Each 1% of volume changes a by 0.14% and c by 0.72%. The r²SCAN gap changes by +11 meV when squeezed and by −15 meV when stretched, so dE/d ln V is −0.66 eV and dE/dP is 24.8 meV per GPa. The least direct gap changes by +1 meV when squeezed and by −23 meV when stretched. Those make no single slope. The squeezed side alone gives a dE/d ln V of −0.06 eV and the stretched side −1.15, and neither counts as a result. The integral of the spin density's size, which is 0.13 μB per atom, changes by +0.16% when squeezed and by +0.11% when stretched, so d ln m/d ln V is −0.01.", "Its elastic constants didn't settle whether the structure is mechanically stable, and these results are for it with its symmetry kept.", "The remaining notes are on the crystal's structure and ground state.", "The crystal's relaxation began in space group Fm-3m with 8 atoms in the primitive cell, and didn't keep that symmetry.", "The magnetic order is undecided, since the lowest states are too close to rank with confidence.", "The gap depends on the order: in r²SCAN and on the same k-points, another state, with a net moment of 1.0 μB per formula unit, has a gap that is 0.08 eV narrower.", "Without a U, the gap in r²SCAN of a compound with moments on an open d shell can be several times too narrow."]}, "run_times": {"this_property": ["r²SCAN relaxation in a fixed cell, 9 runs (16 atoms, 108 k-points, spin-polarised): from 15 s (1 step) to 36 s (6 steps) on 16 vCPUs (AMD EPYC), summing to 4.2 min.", "r²SCAN single point with band energies, 3 runs (16 atoms, 108 k-points, spin-polarised): from 14 s to 16 s (both of those: bands at 44 k-points) on 16 vCPUs (AMD EPYC), summing to 46 s.", "Together these used 79 vCPU-minutes."]}}